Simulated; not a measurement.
{"formula": "Ra2YBiO6", "space_group": "Fm-3m", "property": "relaxed structure and formation energy", "method": {"name": "r²SCAN", "program": "dft", "known_error": "On oxides and halides in our tests, it missed measured formation enthalpies by 0.07 eV per atom and volumes by 1% on average."}, "notes": ["A learned potential took the relaxation's first steps, and DFT finished it. No distortion of lower symmetry was looked for, except any that an order of spins or orbitals brings, so the crystal may be unstable against one.", "The values with spin–orbit coupling rest on a further run, with no atom moved. All the others leave it out. In our tests on four compounds of Pb, formation energies lay 0.12 eV per atom below measured enthalpies on average without the coupling, and 0.03 below with it.", "The hull is built from a list of measured and predicted phases of these elements, in the same method. Most of those were relaxed by a learned potential and then loosely by DFT, which in a few left the potential's cell as it was.", "In our tests the cohesive energies of 22 transition metals missed by 0.4 eV per atom on average, and a compound carries its elements' errors in proportion.", "Without spin–orbit coupling, which lowers free atoms of Tl, Pb, Bi and Po, the cohesive energy is too high.", "The formation energy is relative to bcc Ra, hcp Y (ferromagnetic in r²SCAN, unlike the real metal; the moments lower that metal by about 40 meV per Y atom), rhombohedral Bi and O₂ molecules.", "Nearly all the compounds of Ra from which the hull is built are copies of like elements' compounds, so a missing competing phase is likelier than usual.", "Radium has no stable isotope, so this crystal is radioactive.", "The gap in r²SCAN is typically 20 to 30% too narrow, by our tests."], "values": {"formation_energy_eV_per_atom": -2.617, "energy_above_hull_meV_per_atom": 0, "cohesive_energy_eV_per_atom": 5.25, "band_gap_eV": 2.58, "gap_is_direct": true, "least_direct_gap_eV": 2.58, "density_g_per_cm3": 8.58, "volume_Å3_per_atom": 16.38, "magnetic_order": "none", "formation_energy_with_spin_orbit_eV_per_atom": -2.568, "band_gap_with_spin_orbit_eV": 2.62, "least_direct_gap_with_spin_orbit_eV": 2.62, "dimensions_of_bonding": 3, "is_polar": false, "nearest_neighbours_Å": {"Bi–O": 2.11, "Y–O": 2.24, "Ra–O": 3.07}, "neighbours": {"Ra": "12 O at 3.07 Å [RaO₁₂ cuboctahedron]", "Y": "6 O at 2.24 Å [YO₆ octahedron]", "Bi": "6 O at 2.11 Å [BiO₆ octahedron]", "O": "1 Bi at 2.11 Å, 1 Y at 2.24 Å and 4 Ra at 3.07 Å"}, "shortest_distances_of_other_pairs_Å": {"Ra–Y": 3.76, "Ra–Bi": 3.76}, "lowest_mixture_of_other_formulas": [{"formula": "Ra8Bi4O17", "space_group": "Cm", "share_of_atoms": 0.483, "formation_energy_eV_per_atom": -2.089, "structure_is_by_analogy": true}, {"formula": "Y2O3", "space_group": "Ia-3", "share_of_atoms": 0.25, "formation_energy_eV_per_atom": -3.871, "structure_is_from": "the Materials Project"}, {"formula": "RaBiO3", "space_group": "R-3", "share_of_atoms": 0.167, "formation_energy_eV_per_atom": -1.94, "structure_is_by_analogy": true}, {"formula": "RaO2", "space_group": "I4/mmm", "share_of_atoms": 0.1, "formation_energy_eV_per_atom": -1.966, "structure_is_by_analogy": true}], "energy_above_that_mixture_meV_per_atom": -120}, "structure": {"cell": {"a": 8.685}, "sites": [["Ra", "8c", 0.25, 0.25, 0.25], ["Y", "4a", 0, 0, 0], ["Bi", "4b", 0.5, 0.5, 0.5], ["O", "24e", 0.2574, 0, 0]], "relaxed_in": "r²SCAN", "before_relaxation": {"source": "a guess, made by putting other elements into another crystal's structure, with its cell estimated from like compounds, by learned potentials and a fit to DFT's volumes", "space_group": "R-3", "cell": {"a": 6.205, "c": 15.118}, "sites": [["Ra", "6c", 0, 0, 0.2503], ["Y", "3a", 0, 0, 0], ["Bi", "3b", 0, 0, 0.5], ["O", "18f", 0.0086, 0.4658, 0.2483]]}}, "notes_on_the_results": {"notes": ["The crystal's relaxation began in space group R-3 with 10 atoms in the primitive cell, and ended within 0.03 Å of the higher symmetry of space group Fm-3m.", "Through its 12 O, Ra shares faces with 6 Ra, 4 Y and 4 Bi, and corners with 12 Ra. Through its 6 O, Y shares faces with 8 Ra, and corners with 6 Bi. Through its 6 O, Bi shares faces with 8 Ra, and corners with 6 Y.", "No other structure of this formula was found to lie lower.", "The relaxed crystal is itself among the listed phases, one built by analogy with a form of Ba₂YBiO₆.", "No moments survive from a start with parallel spins.", "The band gap is direct, at Γ."]}, "run_times": {"relaxation_and_ground_state": ["The learned potential PET-MAD, first guess at the structure, which DFT may not use (10 atoms): 9 s on 4 vCPUs (AMD EPYC).", "r²SCAN single point, 2 runs (10 atoms): 7 s (50 k-points) and 36 s (4×4×4 k-mesh, spin-polarised) on 4 vCPUs (Intel Xeon).", "r²SCAN relaxation, 2 runs (10 atoms, 4×4×4 k-mesh): 17 s (2 steps) and 69 s (9 steps) on 4 vCPUs (Intel Xeon).", "r²SCAN relaxation (10 atoms, 6×6×6 k-mesh, 2 steps): 19 s on 16 vCPUs (Intel Xeon).", "r²SCAN single point with band energies, 2 runs (10 atoms, 4×4×4 k-mesh): 9 s (bands at 26 k-points) and 18 s (bands at 80 k-points) on 4 vCPUs (Intel Xeon).", "r²SCAN+SOC single point with band energies (10 atoms, 50 k-points, bands at 9 k-points): 31 s on 16 vCPUs (Intel Xeon).", "Together these used 24 vCPU-minutes."]}}